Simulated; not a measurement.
{"formula": "ZrTeS4", "space_group": "Pmn2_1", "property": "lattice thermal conductivity", "of": {"temperature_K": 300}, "method": {"name": "harmonic phonons by finite displacements in r²SCAN+rVV10", "program": "Our DFT code for the forces and phonopy 4.13 for the interpolation, with our own scripts for the force constants and sums", "known_error": "In our tests of r²SCAN, 11 of 136 crystals with a measured structure had an imaginary mode, and in 7 crystals whose lowest mode was at 20i to 73i cm⁻¹, VASP's lay within 9 cm⁻¹ of it."}, "notes": ["Wavevectors q are in the reciprocal axes of the conventional cell.", "The values leave out spin–orbit coupling.", "The remaining notes are on the crystal's structure and ground state.", "The gap in r²SCAN+rVV10 is typically 20 to 30% too narrow, by our tests."], "caution": "Some of these results are doubtful; see the notes after them.", "values": {"conductivity_W_per_m_K": null}, "structure": {"cell": {"a": 3.726, "b": 6.572, "c": 11.794}, "sites": [["Zr", "2a", 0, 0.0858, 0], ["Te", "2a", 0, 0.4154, 0.5008], ["S", "2a", 0, 0.0768, 0.3793], ["S", "2a", 0, 0.4085, 0.8753], ["S", "2a", 0, 0.7638, 0.1257], ["S", "2a", 0, 0.75, 0.6214]], "relaxed_in": "r²SCAN+rVV10", "starting_structure": "a calculated one from the Open Quantum Materials Database"}, "ground_state": {"method": "r²SCAN+rVV10", "program": "our DFT code", "energy_above_hull_meV_per_atom": 106, "magnetic_order": "none"}, "notes_on_the_results": {"notes": ["No conductivity was calculated, since the Boltzmann equation needs every phonon to be real.", "There are imaginary modes at 5 of the 8 wavevectors that were calculated. The lowest calculated mode is 51i cm⁻¹ at q = (1/2, 0, 0). It has 63% of its kinetic energy on Te and 37% on S. Te moves furthest. So the crystal would distort at 0 K, unless zero-point motion prevents it. Heat can make such a structure stable, which harmonic phonons can't show.", "The remaining notes are on the crystal's structure and ground state.", "The crystal's relaxation moved far from the starting structure."]}, "run_times": {"this_property": ["Our DFT code, r²SCAN+rVV10 single point (12 atoms, 96 k-points): 29 s on 4 vCPUs (Intel Xeon).", "Our DFT code, r²SCAN+rVV10 single point, 96 runs: from 7 s (12 atoms, 96 k-points) to 41 s (24 atoms, 48 k-points) on 16 vCPUs, summing to 35 min.", "Our DFT code, r²SCAN DFPT permittivity and Born charges with their ground state (12 atoms, 80 k-points, 336-point k-mesh for the density and further k-points of its own for the field's response): 3.7 min on 16 vCPUs (AMD EPYC).", "phonopy, phonon spectrum and thermal properties from given force constants (12 atoms): 3 s on 4 vCPUs (Intel Xeon).", "phonopy, phonon density of states from given force constants (12 atoms): 1 s on 4 vCPUs (Intel Xeon).", "Together these used 10 vCPU-hours."]}}